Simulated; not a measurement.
{"formula": "HfAuAl", "space_group": "F-43m", "property": "Raman spectrum", "method": {"name": "harmonic modes at Γ, from force constants, Born charges and Raman tensors by perturbation theory in r²SCAN, with Placzek's formula for a powder's areas at 532 nm and 300 K, off resonance", "program": "The DFT code, with our own scripts for the modes, their symmetries and their areas", "known_error": "In our tests on 40 insulators, half of 110 measured Raman lines were met within 1.4%, and nine in ten within 7%; the line of largest area was the one that is measured strongest in 8 of 10 crystals (whose spectra we took from memory), and no efficiency was set against a measured one."}, "notes": ["Strongest means of largest area. Widths aren't calculated, and a narrow line may stand taller.", "Polar modes are given at their transverse frequencies, with only the Raman area that is scattered within about 15 cm⁻¹ of those. Their longitudinal and oblique waves scatter at other frequencies, and are left out of the lines, the total and the shares.", "Stability away from Γ wasn't calculated.", "The values leave out spin–orbit coupling.", "The remaining notes are on the crystal's structure and ground state.", "In an intermetallic compound, boride, carbide or silicide of a transition metal, the gap in r²SCAN can be too wide as well as too narrow."], "caution": "Some of these results are doubtful; see the notes after them.", "values": {"lines_allowed_by_symmetry": 2, "strongest_line_cm-1": 259, "strongest_line_percent_of_area": 58, "strongest_line_efficiency_1e-9_per_cm_per_sr": 6400, "total_efficiency_1e-9_per_cm_per_sr": 11000, "lines": [{"frequency_cm-1": 163, "symmetry": "T2", "area_percent_of_strongest": 71, "kinetic_energy_and_motion": "Hf 53%, Au 47%"}, {"frequency_cm-1": 259, "symmetry": "T2", "area_percent_of_strongest": 100, "kinetic_energy_and_motion": "Al 93%"}], "optical_modes_by_where_symmetry_allows_them": {"Raman and infrared": "2T2"}, "mean_electronic_permittivity": 17.68}, "structure": {"cell": {"a": 6.25}, "sites": [["Hf", "4a", 0, 0, 0], ["Au", "4c", 0.25, 0.25, 0.25], ["Al", "4b", 0.5, 0.5, 0.5]], "relaxed_in": "r²SCAN", "starting_structure": "a calculated one from the Alexandria database"}, "ground_state": {"method": "r²SCAN", "program": "dft", "energy_above_hull_meV_per_atom": 26, "magnetic_order": "none"}, "notes_on_the_results": {"notes": ["The line at 163 cm⁻¹ is 71% as strong as the strongest, so the calculation's error could make them change places.", "With a least direct gap of only 0.99 eV in r²SCAN, the Raman strengths are rough, and in our test a gap of 1.2 eV gave ZnO the wrong strongest line. They grow fast as a gap narrows, so any error in the gap shows in them, and a laser of 2.33 eV that is near the real gap, or above it, gives other strengths, by resonance.", "The remaining notes are on the crystal's structure and ground state.", "The crystal lies 26 meV per atom above another structure of this formula, one from our own calculations in space group P-62m."]}, "run_times": {"this_property": ["r²SCAN DFPT Γ-point phonons, permittivity and Born charges with their ground state (3 atoms, 7×7×7 k-mesh, 10×10×10 k-mesh for the density and further k-points of its own for the field's response): 32 s on 4 vCPUs (Intel Xeon).", "r²SCAN DFPT Raman tensors and χ⁽²⁾ with their ground state (3 atoms, 5×5×5 k-mesh, 10×10×10 k-mesh for the density and further k-points of its own for the field's response): 74 s on 16 vCPUs (Intel Xeon).", "Together these used 22 vCPU-minutes."]}}